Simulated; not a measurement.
{"formula": "Li3Co(BO3)2", "space_group": "P-1", "property": "refractive index and optical absorption", "method": {"name": "r²SCAN+U by independent particles, moved to HSE06's gap, without excitons, local fields, phonons or spin–orbit coupling", "program": "dft", "known_error": "We have no test on magnets, and in our tests on 54 other crystals with direct gaps over 1.2 eV, it missed the refractive index measured below the gap by 3% on average."}, "notes": ["In a magnet one shift for all transitions is crude, and those within an ion's own shell, which colour many such crystals, are missing.", "The onsets share the error of HSE06's gap. In our tests on 44 magnetic insulators of 3d metals, HSE06 missed the measured gap, mostly an edge of absorption, by 0.7 eV on average, and was usually too wide.", "The remaining notes are on the crystal's structure and ground state.", "In our tests on oxides, the gap in r²SCAN with a U missed measured ones by 0.5 eV on average, and was about as often too wide as too narrow.", "r²SCAN+U can choose the wrong magnetic order, or give one to a crystal that really has none."], "values": {"refractive_index_at_long_wavelengths": 1.76, "electronic_permittivity": 3.11, "refractive_index_at_589_nm": 1.83, "refractive_index_at_589_nm_by_polarisation": {"at 36° from b": 1.68, "at 55° from a": 1.87, "at 37° from a": 1.93}, "birefringence_at_long_wavelengths": 0.202, "birefringence_at_589_nm": 0.246, "abbe_number": 13, "onset_of_direct_absorption_at_1_per_μm_eV": 3.09, "onset_above_band_gap_eV": 0.01, "onset_of_direct_absorption_at_10_per_μm_eV": 3.46, "direct_absorption_at_589_nm_per_μm": 0, "efficiency_of_an_ideal_solar_cell_0.5_μm_thick_by_direct_absorption_percent": 3.4}, "structure": {"cell": {"a": 4.976, "b": 6.197, "c": 7.831, "alpha": 75.05, "beta": 89.27, "gamma": 89.04}, "sites": [["Li", "2i", 0.161, 0.2564, 0.3977], ["Li", "2i", 0.1792, 0.9623, 0.7405], ["Li", "2i", 0.3226, 0.0967, 0.0759], ["Co", "2i", 0.3526, 0.4477, 0.7369], ["B", "2i", 0.166, 0.6753, 0.093], ["B", "2i", 0.3422, 0.831, 0.4278], ["O", "2i", 0.1147, 0.3203, 0.9101], ["O", "2i", 0.1991, 0.9897, 0.3152], ["O", "2i", 0.2346, 0.7242, 0.5938], ["O", "2i", 0.2852, 0.5125, 0.2279], ["O", "2i", 0.3072, 0.8271, 0.9737], ["O", "2i", 0.3908, 0.2242, 0.6058]], "relaxed_in": "r²SCAN+U (U = 2.3 eV on Co)", "starting_structure": "a calculated one from the Alexandria database"}, "ground_state": {"method": "r²SCAN+U", "program": "dft", "energy_above_hull_meV_per_atom": 75, "magnetic_order": "antiferromagnetic"}, "notes_on_the_results": {"notes": ["Every transition is moved up by 1.37 eV, which makes the least direct gap 3.08 eV, as in HSE06. That is also its band gap.", "The transition across r²SCAN+U's least direct gap is forbidden or nearly so: its Kane energy 2|p|²/m is under 0.01 eV. No transition at that point up to 3.0 eV higher has a mean Kane energy of 1 eV.", "Some polarisation reaches 1 per μm at 3.08 eV, and at 3.38 eV all of them do, a spread of 0.30 eV. The first polarisation lies at 19° from c and the last at 19° from c, 38° apart. In between, the strongest absorption falls back to 1.7 per μm, at 3.31 eV.", "Up to 10 eV, the mean ε₂, smoothed by 0.1 eV, has peaks of 3.4 at 4.2 eV, 1.5 at 5.2 eV and 1.7 at 6.0 eV.", "Sunlight (AM1.5G) offers 1.5 mA/cm² above the band gap of 3.08 eV, of which a film 500 nm thick on a mirror, with no reflection at its front, absorbs 1.3. With only the radiative loss of a perfect absorber with that gap, a film's efficiency would be 3.4%."]}, "run_times": {"this_property": ["HSE06 single point with band energies (48 atoms, 3×3×3 k-mesh, bands at 8 k-points, spin-polarised): 69 s on 32 vCPUs (AMD EPYC).", "r²SCAN+U single point with independent-particle optics (48 atoms, 96 k-points, 271 bands, k·p interpolation between the k-points, spin-polarised): 8.6 min on 16 vCPUs (Intel Xeon).", "r²SCAN+U single point with independent-particle optics (48 atoms, 96 k-points, 1 k-point for the optics, 82 empty bands, spin-polarised): 3.2 min on 16 vCPUs (Intel Xeon).", "Together these used 3.8 vCPU-hours."]}}